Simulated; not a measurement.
{"formula": "Gd2WO6", "space_group": "C2/c", "property": "electric field gradients and quadrupole couplings", "method": {"name": "r²SCAN", "program": "dft", "known_error": "In our tests on 74 crystals, none a known magnet or with a U, 83 quadrupole couplings lay typically 10% from the measured ones, but small ones can be far off, and in four salts with nearly degenerate d orbitals Fe's Mössbauer splittings were mostly 1.6 to 3 times too large."}, "notes": ["The gradients are for atoms at rest. Vzz is the tensor's principal value of largest size. A coupling is the size of eQVzz/h, for the isotope's tabulated quadrupole moment Q (Stone, IAEA, INDC(NDS)-0833, 2021). A site's number counts its element's sites in the structure's order.", "Spin–orbit coupling is left out, which can move the gradients at and beside Gd and W. In our tests it moved some heavy elements' by next to nothing, and Bi's in Bi₂Se₃ by over half.", "The gradient at Gd1, Gd2 and Gd3 is less sure than the known error says: in our tests on three metals, Gd's was 0.4 to 1.6 times the measured one.", "We haven't compared a gradient at W with measurement, so the known error doesn't cover it.", "The gradients are those of the magnetic state, whose order, uneven filling of the orbitals or slight distortion can give a site a gradient or an asymmetry that the structure's symmetry forbids. Where it makes a site's atoms differ, the largest is given. An NQR line leaves out the hyperfine field of that order, which would split it.", "The remaining notes are on the crystal's structure and ground state.", "In a wide-gap oxide of Ti, V, Nb, Ta, Mo or W, the gap in r²SCAN is typically 0 to 15% below the measured edge of absorption, by our tests.", "r²SCAN can choose the wrong magnetic order, or give one to a crystal that really has none."], "caution": "Some of these results are doubtful; see the notes after them.", "values": {"sites": {"Gd1": {"Vzz_1e21_V_per_m2": -7.09, "asymmetry": 0.85, "isotope": "155Gd", "quadrupole_coupling_size_MHz": 218, "highest_NQR_line_MHz": 121}, "Gd2": {"Vzz_1e21_V_per_m2": 10.4, "asymmetry": 0.64, "isotope": "155Gd", "quadrupole_coupling_size_MHz": 319, "highest_NQR_line_MHz": 170}, "Gd3": {"Vzz_1e21_V_per_m2": 16.4, "asymmetry": 0.63, "isotope": "155Gd", "quadrupole_coupling_size_MHz": 504, "highest_NQR_line_MHz": 268}, "W": {"Vzz_1e21_V_per_m2": 28.5, "asymmetry": 0.6}, "O1": {"Vzz_1e21_V_per_m2": 3.12, "asymmetry": 0.81, "Vzz_axis": "at 13° to its shortest bond (to W)", "isotope": "17O", "quadrupole_coupling_size_MHz": 1.93, "highest_NQR_line_MHz": 0.526}, "O2": {"Vzz_1e21_V_per_m2": 3.37, "asymmetry": 0.41, "Vzz_axis": "towards a neighbouring W", "isotope": "17O", "quadrupole_coupling_size_MHz": 2.09, "highest_NQR_line_MHz": 0.607}, "O3": {"Vzz_1e21_V_per_m2": -1.49, "asymmetry": 0.85, "Vzz_axis": "at 45° to its shortest bond (to Gd)", "isotope": "17O", "quadrupole_coupling_size_MHz": 0.921, "highest_NQR_line_MHz": 0.249}, "O4": {"Vzz_1e21_V_per_m2": 3.18, "asymmetry": 0.09, "Vzz_axis": "at 15° to its shortest bond (to W)", "isotope": "17O", "quadrupole_coupling_size_MHz": 1.97, "highest_NQR_line_MHz": 0.59}, "O5": {"Vzz_1e21_V_per_m2": 3.89, "asymmetry": 0.89, "Vzz_axis": "at 17° to its shortest bond (to W)", "isotope": "17O", "quadrupole_coupling_size_MHz": 2.41, "highest_NQR_line_MHz": 0.649}, "O6": {"Vzz_1e21_V_per_m2": -1.38, "asymmetry": 0.74, "Vzz_axis": "at 90° to its shortest bond (to W)", "isotope": "17O", "quadrupole_coupling_size_MHz": 0.854, "highest_NQR_line_MHz": 0.236}}}, "structure": {"cell": {"a": 16.426, "b": 11.174, "c": 5.424, "beta": 107.65}, "sites": [["Gd", "4e", 0, 0.1082, 0.25], ["Gd", "4e", 0, 0.6332, 0.25], ["Gd", "8f", 0.1715, 0.1155, 0.884], ["W", "8f", 0.1533, 0.3544, 0.4366], ["O", "8f", 0.0761, 0.238, 0.5804], ["O", "8f", 0.0802, 0.4658, 0.4826], ["O", "8f", 0.092, 0.0161, 0.0784], ["O", "8f", 0.1044, 0.2797, 0.1272], ["O", "8f", 0.2306, 0.295, 0.7328], ["O", "8f", 0.2328, 0.4478, 0.3604]], "relaxed_in": "r²SCAN", "starting_structure": "a calculated one from the Open Quantum Materials Database"}, "ground_state": {"method": "r²SCAN", "program": "dft", "energy_above_hull_meV_per_atom": 0, "magnetic_order": "antiferromagnetic", "kind_of_order_is_decided_in_this_method": false}, "notes_on_the_results": {"notes": ["By Löwdin's projections, O2's p orbital along the axis of Vzz holds 1.55 electrons, and the two across it 1.66 each on average; O4's p orbital along the axis of Vzz holds 1.56 electrons, and the two across it 1.67 each on average; O5's p orbital along the axis of Vzz holds 1.56 electrons, and the two across it 1.68 each on average. These counts move charge from anions to cations, so they compare only between sites with like neighbours, and to about 0.03 electron. In our tests an imbalance of under 0.2 electron followed the gradient poorly.", "Where the asymmetry is near 1, Vzz's sign and axis say little.", "The remaining notes are on the crystal's structure and ground state.", "The magnetic order is undecided, since the lowest states are too close to rank with confidence."]}, "run_times": {"this_property": ["r²SCAN single point with electric field gradients (36 atoms, 105 k-points, spin-polarised): 2.9 min on 16 vCPUs (AMD EPYC).", "r²SCAN single point (36 atoms, 105 k-points, spin-polarised): 3.8 min on 16 vCPUs (AMD EPYC).", "Together these used 1.8 vCPU-hours."]}}